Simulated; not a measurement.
{"formula": "InV(BF4)F2", "space_group": "P1", "property": "magnetocrystalline anisotropy and orbital moments", "method": {"name": "r²SCAN with spin–orbit coupling, in the projected form, by second variation", "program": "dft", "known_error": "On insulators with first-row d³ or high-spin d⁵ ions in our tests, it missed the measured anisotropy by up to 0.35 meV per magnetic atom. On eight of those in the DFT code, second variation missed by up to 0.13 meV, which was half of that crystal's measured value, and gave the wrong sign for one with a tiny anisotropy. r²SCAN has no unique form for spins that can tilt. On 60 random magnets with small cells, in the DFT code but with older PAW data and coarser k-meshes, the spin–orbit part in its multicollinear form, which we trust less, differed from the projected form's by a median of 21%, and had the other sign for 6. In the projected form, second variation came within 10% of self-consistent runs for 56 of the 58 of those that had both."}, "notes": ["These values belong to the calculated collinear order, which may well not be the real one, and another order would have others.", "The anisotropy is for 0 K, and includes the dipolar energy. We haven't tested the orbital moments against measurements.", "The remaining notes are on the crystal's structure and ground state.", "In our tests on five chlorides and bromides, the gap in r²SCAN with a U was up to 1.5 eV too narrow. We have tested no fluoride, whose gap may be several eV too narrow.", "r²SCAN+U+rVV10 can choose the wrong magnetic order, or give one to a crystal that really has none."], "caution": "Some of these results are doubtful; see the notes after them.", "values": {"anisotropy_constant_MJ_per_m3": 0.013, "anisotropy_energy_meV_per_magnetic_atom": 0.011, "easy_axis": "[0.43 −0.07 1]", "hard_axis": "[1 −0.73 −0.22]", "direction_is_clear_of_the_known_error": false, "spin_magnetisation_T": 0.25, "orbital_moments_μB": {"spins along [0.43 −0.07 1]": {"V": -0.029}, "spins along [0.66 1 −0.31]": {"V": -0.029}}}, "structure": {"cell": {"a": 4.737, "b": 5.446, "c": 5.947, "alpha": 87.36, "beta": 85.99, "gamma": 66.5}, "sites": [["In", "1a", 0, 0, 0], ["V", "1a", 0.2777, 0.299, 0.4148], ["B", "1a", 0.6987, 0.6729, 0.5196], ["F", "1a", 0.0254, 0.0971, 0.358], ["F", "1a", 0.4634, 0.5836, 0.5056], ["F", "1a", 0.4974, 0.2093, 0.1134], ["F", "1a", 0.58, 0.9405, 0.5802], ["F", "1a", 0.8707, 0.6397, 0.3092], ["F", "1a", 0.9098, 0.5139, 0.6762]], "relaxed_in": "r²SCAN+U+rVV10 (U = 1 eV on V)", "starting_structure": "a calculated one from the Alexandria database"}, "ground_state": {"method": "r²SCAN+U+rVV10", "program": "dft", "energy_above_hull_meV_per_atom": 146, "magnetic_order": "ferromagnetic", "kind_of_order_is_decided_in_this_method": false}, "notes_on_the_results": {"notes": ["Spin–orbit coupling is added to the collinear state by second variation. In r²SCAN the spin moments within atomic spheres are V 2.18 μB. This calculation leaves out the U, so its moments and gap differ from the ground state's. Without spin–orbit coupling, and on a rough k-mesh, the gap is about 2.0 eV.", "The easiest direction comes out as [0.43 −0.07 1]. Spins along [0.66 1 −0.31] cost 0.0114 meV per magnetic atom more, and along [1 −0.73 −0.22], the hardest, 0.0332. The barrier between the first two is K = 0.0130 MJ/m³, to within about 0.0003 from the k-points and their smearing. K is less than semilocal functionals usually miss by in an insulator, so which direction is easier isn't settled.", "In meV per magnetic atom, the energy along [0.66 1 −0.31] less that along [0.43 −0.07 1] is made of +0.0169 from spin–orbit coupling in second variation and −0.0055 from the dipolar fields between the atoms (without a sample's shape). Half the change in each element's spin–orbit energy is In +0.0016, V +0.0145, B +0.0000, F +0.0009. That splits what two elements cause together equally between them, and would add up to the first part if second order were exact.", "Orbital moments are means over a site's atoms, projected on orthogonalised (Löwdin) atomic orbitals, in second variation, and positive where parallel to the atom's spin.", "The anisotropy field 2|K|/M would be 0.131 T and the hardness 0.51, but no field, magnetic hardness or energy product is given as a value, since K's sign isn't settled.", "The dipolar part is summed over the spin density of the run without spin–orbit coupling. It leaves out each atom's field on itself, taking an atom to be all the points that lie nearest to it. With touching spheres as the atoms, it would be −0.0016 meV per magnetic atom, in place of −0.0055.", "In its projected form, r²SCAN sees the spin density only along the direction that is being tested, so a tilt of the spins away from that direction has no exchange field.", "The finest k-mesh has 576 points, with a smearing of 0.05 eV. The directions are compared by their free energies at that smearing. The PAW data and the cutoff, of 627 eV, are the defaults of the DFT code.", "The remaining notes are on the crystal's structure and ground state.", "The magnetic order is undecided, since the lowest states are too close to rank with confidence."]}, "run_times": {"this_property": ["r²SCAN single point (9 atoms, 72 k-points, spin-polarised): 14 s on 4 vCPUs (AMD EPYC).", "NumPy and SciPy, dipolar sum over the spin density: 4 s on 4 vCPUs (AMD EPYC).", "r²SCAN single point with force-theorem magnetic anisotropy, continued from the converged state (9 atoms, 72 k-points, 576-point k-mesh for the non-self-consistent bands, spin-polarised): 2.1 min on 4 vCPUs (AMD EPYC).", "Together these used 9.8 vCPU-minutes."]}}